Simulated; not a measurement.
{"formula": "AlTi7N8", "space_group": "Fm-3m", "property": "a calculation that gave no result", "of": {"calculation": "a search for hops in a learned potential", "settings": {"ion": "N", "by": "interstitial"}}, "method": {"name": "a search for hops in a learned potential, for the crystal as relaxed in r²SCAN", "program": "UPET 0.3.1, and the DFT code"}, "caution": "Some of these results are doubtful; see the notes after them.", "structure": {"cell": {"a": 8.427}, "sites": [["Al", "4a", 0, 0, 0], ["Ti", "4b", 0.5, 0.5, 0.5], ["Ti", "24d", 0, 0.25, 0.25], ["N", "8c", 0.25, 0.25, 0.25], ["N", "24e", 0.2422, 0, 0]], "relaxed_in": "r²SCAN", "starting_structure": "an ordered model of a disordered alloy, made by putting other elements into a structure from the Materials Project or the Crystallography Open Database and relaxing it with the learned potential PET-OMat"}, "ground_state": {"method": "r²SCAN", "program": "dft", "energy_above_hull_meV_per_atom": 72, "magnetic_order": "none"}, "notes_on_the_results": {"notes": ["No barrier is given for interstitial N, since the search in the learned potential failed to reach the saddle of a hop that may decide the barrier, and a second search, in PET-OMat, gave no sound path either. So DFT had no sound path to calculate. The search ran in the learned potential PET-MAD, in a supercell of 64 atoms that repeats every 8.4 Å, with the crystal's lattice held. The interstitial and its saddles were then relaxed again in a cell of 256 atoms (14.6 Å), whose energies are given. The interstitial can rest in several forms. Form A is at (0.00, 0.05, 0.18), with 1 Al at 1.77 Å, 3 Ti at 1.93 to 2.17 Å and 1 N at 1.34 Å. Form B, which is 0.76 eV higher, is at (0.25, 0.31, 0.31), with 4 Ti at 1.89 to 2.14 Å and 1 N at 1.32 Å. Form C, which is 1.25 eV higher, is at (0.10, 0.40, 0.40), with 1 Al at 1.76 Å and 3 Ti at 1.95 Å. Form D, which is 1.63 eV higher, is at (0.12, 0.12, 0.38), with 4 Ti at 1.83 to 1.89 Å and 4 N at 2.15 to 2.21 Å. Energies are counted from the interstitial's lowest form. The interstitial's lowest hops are one from form A to form A, of 0.70 Å, with its saddle at 0.98 eV; one from form A to form D, of 1.82 Å, at 1.63 eV; one from form C to form D, in which 2 atoms move together, by 1.82 and 1.69 Å, at 1.63 eV; one from form B to form C, of 2.20 Å along ⟨111⟩, at 2.70 eV. Of 26 candidate hops, 4 were followed to a saddle. As the potential relaxes them, without DFT, the hops that it followed to a saddle cross the crystal in all three directions at 1.63 eV, which is at best an upper limit. That figure doesn't count as a value. As the potential relaxes it, a form of the interstitial has equivalent places 0.6 Å apart, which the search counts as one. No saddle was sought for the step between them, so if the path needs that step, the barrier may be higher. Halfway along, and roughly relaxed by the potential in the smaller cell, 2 hops whose saddles weren't reached lie at 0.90 eV and 1.17 eV. The search broke down there, so that is no result. Their bands had their highest images at 30.07 eV and 6.49 eV when given up, which is no result either. The search was then repeated with PET-OMat as the potential. As the potential relaxes them, without DFT, the hops that it followed to a saddle cross the crystal along ⟨100⟩ at 0.91 eV, which is at best an upper limit. That figure doesn't count as a value. As the potential relaxes it, a form of the interstitial has equivalent places 0.6 Å apart, which the search counts as one. No saddle was sought for the step between them, so if the path needs that step, the barrier may be higher. Halfway along, and roughly relaxed by the potential in the smaller cell, one hop whose saddle wasn't reached lies at 0.05 eV. The search broke down there, so that is no result. Its band had its highest image at 7.34 eV when given up, which is no result either. Every barrier, place, length and energy here, but the perfect crystal's, comes from structures that the learned potential relaxed and DFT didn't. Fixed settings of the search for hops, unless a run says otherwise: BFGS relaxes the defect's forms to 0.015 eV/Å or for 150 steps, whichever comes first. A band starts with 5 to 9 images between its ends, and has springs of 1 eV/Å² and the improved tangent. FIRE moves it to 0.3 eV/Å or for 25 steps, and then, with its top image climbing and looser limits for the others, to 0.04 eV/Å or for 80 steps. A band that passes a resting place is split there. A top image that hasn't settled is then moved on its own, by BFGS. A hop is given up if its ends relax to other places, if over 0.12 eV/Å is left on its top image, or if an atom jumps over 2.2 Å between images. In a larger cell BFGS relaxes each form and saddle to 0.01 eV/Å or for 110 steps, with a saddle kept from moving along its band. Any band still running 120 minutes into the search is stopped, and so is any relaxation at 180 minutes. Within one search, any second potential only recalculates the energies, with no atom moved, and its figures aren't given here.", "In hindsight, the atoms don't move in step in the hop whose moves are 1.82 and 1.69 Å, though they're said to move together. At the top of its path, at least one of them has under a third of the fastest one's pace, for the length of its move."]}, "run_times": {"this_calculation": ["The learned potential PET-MAD, relaxations and nudged elastic bands for an interstitial's hops (65 atoms, at least 4 paths, minima and saddles relaxed again with 257 atoms): 2.0 h on 16 vCPUs (AMD EPYC).", "The learned potential PET-OMat, relaxations and nudged elastic bands for an interstitial's hops (65 atoms, at least 5 paths, minima and saddles relaxed again with 257 atoms): 57 min on 16 vCPUs (Intel Xeon).", "Together these used 47 vCPU-hours."]}}